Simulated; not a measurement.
{"material": "amorphous Ti₇₂Nb₂₈ oxide", "nominal_atomic_percent": {"Nb": 8.92, "O": 68.15, "Ti": 22.93}, "how_its_cells_were_made": "The learned potential PET-MAD-S 1.6 cooled 6 melts of about 100 atoms (starting temperature 3400 to 3700 K) at 74 to 82 K/ps, with its pressure corrected to DFT's, to 45% of their starting temperature, and then to 300 K in a few ps. VASP, in r²SCAN+rVV10 without spin, then relaxed each glass's atoms and volume at 0 K. Springs kept the hot anions from pairing. So fast a quench leaves more disorder than a real glass has, and the composition may really crystallise or unmix.", "cells": 6, "density": {"method": "The volume that VASP's r²SCAN+rVV10 gave after the learned potential's quench.", "known_error": "It was 4% from the measured density (root mean square) in 45 oxide glasses and dense films.", "g_per_cm3": 4.09}, "thermal_conductivity": {"method": "Calculated by the harmonic theory of Allen and Feldman, in r²SCAN+rVV10 without spin, by our plane-wave PAW DFT code. That relaxed each cell's atoms again at its volume, to 0.003 eV/Å, and found its force constants by perturbation theory, at 500 eV and Γ. They were interpolated to 4×4×4 wavevectors, with the long-ranged forces of the Born charges. A mode's diffusivity sums its couplings to the others by the heat flux, and we gave that sum's delta function a Gaussian's standard deviation of 1.1 to 1.2 meV, which is four spacings of the lower half of the modes. The modes have Bose–Einstein statistics, and the structure is frozen at every temperature. Anharmonicity, the long free paths of sound waves, any electrons' heat and a film's interfaces are left out.", "known_error": "It usually reads low, and it failed its check on films. For about 55 bulk oxide glasses at room temperature, it gave a median 0.8 of the measured value, and 0.65 to 1.1 for eight in ten. About a quarter of those were measured as diffusivities, which we multiplied by our own heat capacities. For 19 oxide and nitride films the median was 0.8 too, but that range was 0.5 to 1.6, and it predicted the changes between one laboratory's films no better than assuming none. In–Zn and In–Ga–Zn oxides read 0.45 to 0.75, and no oxide of Hf or Zr could be checked. Other temperatures are nearly unchecked, and the cold values can be much lower still, as Si₃N₄'s was at 100 K.", "numerical_tests": "In tests on three to fourteen oxide cells each, other k-points, a higher cutoff or HSE06 moved the value at 300 K by under 2%. Twice the atoms moved Al₂O₃'s by 2%, and SiO₂'s by −1 ± 8%. VASP's force constants, with our own sum, agreed within 3% in two cells.", "at_300_k_w_per_m_k": 1.03, "its_standard_error_over_the_cells": 0.03, "by_cell_at_300_k_w_per_m_k": {"1": 1.09, "2": 0.931, "3": 1.08, "4": 0.965, "5": 1.06, "6": 1.04}, "thermal_diffusivity_at_300_k_mm2_per_s": 0.416, "by_temperature_w_per_m_k": {"100 K": 0.477, "150 K": 0.686, "200 K": 0.838, "250 K": 0.948, "300 K": 1.03, "400 K": 1.13, "500 K": 1.19, "600 K": 1.23}}, "minimum_thermal_conductivity": {"method": "Cahill and Pohl's formula, for comparison, with the speeds of sound from Voigt's averages of VASP's r²SCAN+rVV10 elastic constants. For those a learned potential proposed how the ions follow a strain.", "known_error": "For about 75 oxides and nitrides, the value at 300 K was a median 1.0 times the measured one, and 0.7 to 1.6 for eight in ten. Such cells' Young's moduli average about a fifth under the measured ones, so the speeds are probably a tenth low.", "longitudinal_and_transverse_speeds_km_per_s": [5.79, 3.09], "at_300_k_w_per_m_k": 1.1, "at_high_temperature_w_per_m_k": 1.3}, "thermodynamics": {"method": "Our harmonic sums over the same r²SCAN+rVV10 modes of our DFT code, at constant volume.", "known_error": "They weren't checked against measurements. They leave out anharmonicity, expansion, the glass transition and the configurational entropy.", "heat_capacity_j_per_g_k": {"100 K": 0.225, "150 K": 0.358, "200 K": 0.464, "250 K": 0.544, "300 K": 0.603, "400 K": 0.681, "500 K": 0.726, "600 K": 0.753}, "vibrational_entropy_at_300_k_j_per_k_and_mole_of_atoms": 17.8, "zero_point_energy_mev_per_atom": 73.9}, "vibrations": {"method": "Our sums over the same harmonic r²SCAN+rVV10 modes and Allen–Feldman diffusivities of our DFT code, with the cells pooled. A participation ratio is 1 where all atoms share a mode's energy equally.", "known_error": "They weren't checked against measurements. In four cells of various glasses, VASP's wavenumbers agreed within about 5 cm⁻¹ (root mean square). So small a cell describes the lowest band poorly, and overstates a localised mode's participation ratio.", "columns": ["per cent of the modes", "their mean diffusivity in mm²/s", "per cent of the conductivity at 300 K", "their mean participation ratio at Γ", "per cent of the infrared intensity at Γ, by the Born charges of every cell"], "by_wavenumber_per_cm": {"0 to 100": [6.1, 0.757, 15.0, 0.34, 0.7], "100 to 200": [16.0, 0.509, 25.8, 0.43, 4.6], "200 to 300": [17.8, 0.421, 21.9, 0.46, 14.1], "300 to 400": [15.5, 0.356, 14.6, 0.45, 17.4], "400 to 500": [13.6, 0.302, 9.4, 0.4, 19.6], "500 to 600": [11.5, 0.284, 6.2, 0.35, 20.5], "600 to 700": [8.2, 0.25, 3.3, 0.29, 13.4], "700 to 800": [4.3, 0.332, 1.7, 0.27, 4.2], "800 to 900": [4.6, 0.367, 1.6, 0.24, 3.9], "900 to 1000": [2.3, 0.286, 0.5, 0.14, 1.4], "1000 to 1100": [0.1, 0.127, 0.0, 0.04, 0.1]}}, "dielectric_response": {"method": "Perturbation theory in r²SCAN+rVV10 by our DFT code, on a shifted 2×2×2 mesh, with the ions' part from the harmonic modes at Γ. One soft mode can dominate that part in a cell, so these are medians over every cell.", "known_error": "These weren't themselves checked against measurements. In 356 oxide cells both constants were a median 2% above those of a method in VASP, whose static constant erred by about 25% against measured oxides. That one was 1.6 to 1.8 times too high for five of nine films with much La or Zr, and only 0.4 to 0.6 of the four highest measured constants, those of Nb₂O₅, SrTa₂O₆, LaLuO₃ and a bismuth borate.", "electronic_dielectric_constant": 5.31, "static_dielectric_constant": 28.0, "mean_born_charges_e": {"Nb": 6.42, "O": -2.63, "Ti": 5.37}}, "run_times": ["r²SCAN+rVV10 relaxation, perturbation theory with a field and Allen–Feldman sums in our DFT code, 6 runs (97 to 104 atoms): 492 to 598 s each on 16 vCPUs (AMD EPYC)."]}